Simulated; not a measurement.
{"formula": "Na2U2SiO8F2", "space_group": "I4_1/amd", "property": "band gap", "method": {"name": "HSE06, without phonons or spin–orbit coupling, but for the values that name the coupling", "program": "dft"}, "notes": ["The change that spin–orbit coupling makes to the gap is from HSE06 made self-consistent with it."], "values": {"band_gap_eV": 4.23, "gap_type": "direct", "valence_top_at": "Γ", "conduction_bottom_at": "Γ", "least_direct_gap_eV": 4.23, "band_gap_with_spin_orbit_eV": 3.87, "least_direct_gap_with_spin_orbit_eV": 3.87}, "structure": {"origin_choice": 2, "cell": {"a": 6.96, "c": 18.433}, "sites": [["Na", "8c", 0, 0, 0], ["U", "8e", 0, 0.25, 0.2014], ["Si", "4b", 0, 0.25, 0.375], ["O", "16h", 0, 0.0108, 0.7971], ["O", "16h", 0, 0.0732, 0.4324], ["F", "8e", 0, 0.25, 0.0815]], "relaxed_in": "r²SCAN", "starting_structure": "a measured one from the Crystallography Open Database"}, "ground_state": {"method": "r²SCAN", "program": "dft", "energy_above_hull_meV_per_atom": 0, "band_gap_eV": 2.52, "band_gap_with_spin_orbit_eV": 2.12, "magnetic_order": "none"}, "notes_on_the_results": {"notes": ["A uranyl group also absorbs light from about 2.5 eV (Skrodzki et al., 2018, Sci. Rep. 8, 11629), by an excitation within the group, which a band gap leaves out."]}, "run_times": {"this_property": ["HSE06 single point with band energies (30 atoms, 32 k-points, bands at 3 k-points): 4.0 min on 16 vCPUs (AMD EPYC).", "HSE06 single point (30 atoms, 9 k-points): 37 s on 16 vCPUs (AMD EPYC).", "HSE06+SOC single point (30 atoms, 9 k-points): 5.7 min on 16 vCPUs (AMD EPYC).", "Together these used 2.7 vCPU-hours."]}}